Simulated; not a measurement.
{"material": "amorphous SiO₂/largely crystalline HfO₂ with an oxide layer of 50% Be and 50% Mg, at 10.9×10¹⁴ cations/cm²", "family": "thinner and thicker dipole layers between amorphous silica and largely crystalline hafnia", "design": {"dopant": "Be", "codopant": "Mg", "share": 50, "cations": 12}, "added_cations_1e14_per_cm2": {"Be": 5.44, "Mg": 5.44}, "method": "Learned potentials made this structure. NEP89 quenched the two films, and PET-MAD relaxed them, and then, with every mass set to 25 u, melted the middle of the stack at 5000 K, held it at 3200 K for 4.5 ps, cooled it to 1400 K in 9 ps and then to 100 K, and relaxed it. r²SCAN at 500 eV (PAW, Γ point, dipole correction) then relaxed it for up to 12 steps, towards 0.12 eV/Å. Atoms tagged 0 stayed where the potentials put them, and those tagged 2 moved as one body. The undoped stacks' and crystalline oxides' values were calculated beforehand in the DFT code, with the same PAW files. A threshold shift is the vacuum step of a blank, which is the same stack with a layer of HfO₂, less this stack's. The blank's layer has as many cations as this one. What HSE06 adds to the blank is taken from a blank with eight. No cell was tested for whether bonds still join the silica to the hafnia.", "check_against_measurements": "At this dose the method failed its check. With La, Al and Y, mean shifts from the blank were 0.37 V off, where predicting no shift gives 0.29, though the three came out in the measured order. From the stack with no layer, which wasn't the check's zero, they were 0.20 V off. The measured values were interpolated or scaled from other doses, and the other elements and quantities are unchecked at this one. No measured shift was compared for Be. Measured with Mg alone, in other stacks: −0.2 V (Ritzenthaler et al., ICICDT 2015) and −0.5 V (Sato et al., VLSI Symposium 2008), both at unknown doses.", "limits": "There is no silicon channel, gate metal or fixed charge, and the layer was put at the interface by hand. The potentials have no explicit long-range electrostatics. PET-MAD's energies favour large dipoles more than r²SCAN's do, so it probably exaggerates differences between layers. The slab's free faces can set its gap. The melt's height is fixed by an assumed volume for each oxide, which the added thickness mostly repeats.", "note": "This is one small glass. Its step scatters from glass to glass by 0.6 to 1.2 V, depending on the layer, so only the mean of many is a prediction. A state's shares are as the DFT code divides it among the atoms, and another division would give other shares.", "zero_of_the_shifts": "The blank only adds HfO₂ to HfO₂, which should shift nothing, yet its vacuum step lies 0.41 ± 0.05 V from that of the stack with no layer, for an unknown cause. So the zero of these shifts is unsure by about that much, and those from the blank were mostly more negative than the measured ones. This layer's mean shift is negative from the blank and positive from the stack with no layer, so the calculation doesn't show which way it moves a threshold.", "threshold_shift_of_all_cells_V": {"mean": -0.399, "standard_error": 0.084, "cells": 128, "mean_from_the_stack_with_no_layer": 0.011}, "r2SCAN": {"vacuum_step_hafnia_less_silica_eV": -1.995, "slab_gap_eV": 3.203, "highest_filled_state_shares": {"O": 0.94, "Si": 0.03, "Hf": 0.0, "Mg": 0.01, "Be": 0.01}, "lowest_empty_state_shares": {"O": 0.39, "Si": 0.0, "Hf": 0.6, "Mg": 0.0, "Be": 0.0}, "threshold_shift_V": 0.586, "largest_force_left_eV_per_angstrom": 0.105, "dopants": {"Be": {"effective_coordination_number": 2.95, "oxygen_bond_angstrom": 1.549, "share_of_its_oxygens_on_Si": 0.2, "share_of_its_oxygens_on_Hf": 0.67}, "Mg": {"effective_coordination_number": 4.1, "oxygen_bond_angstrom": 2.006, "share_of_its_oxygens_on_Si": 0.45, "share_of_its_oxygens_on_Hf": 0.55}}, "Si_O_Si_bridges": 43, "oxygens_on_one_Si": 10, "O_O_bonds": 0}, "structure_from_the_learned_potentials": {"cell_angstrom": [10.5, 10.5, 29.0], "elements": "O O Si O O O O O O O Si O O O Si Si O O Si Si O O Si Si O O Si O Si Si O Si Si Si Si Si O Si Si O Si O Si O O O O O Si O O O O O O Si O O O O O O O Si O O Si O O O O O Hf O O Hf O O O O O Hf Hf Hf O Hf O O O O Hf O O O Hf O O Hf Hf O O O O O O O Hf O O O Hf Hf Hf O O O O O O O O Hf O O O Hf Hf Hf O Hf O Hf O O Hf O O O O Hf Hf Hf O O O Mg O Be Be Be Be Mg Mg O O O O Be O O O Mg O O Mg O Mg Be", "tags": "010111010010110100001001011111000111000000000101000011110111110111111000211212212211112222212211112211211212211121122121221121121222211211221221111111111111111111111111", "positions_angstrom": [[8.918, 8.432, 8.644], [5.642, 0.588, 11.317], [9.775, 1.052, 7.41], [7.98, 10.103, 10.46], [1.007, 10.24, 10.797], [7.579, 2.233, 10.809], [4.837, 8.443, 8.242], [9.795, 7.998, 11.095], [6.283, 1.078, 8.858], [0.777, 1.049, 6.823], [6.49, 7.846, 12.018], [5.702, 6.305, 5.814], [3.482, 10.374, 12.8], [4.887, 6.511, 10.213], [7.134, 6.383, 6.686], [4.076, 10.448, 14.418], [3.78, 4.45, 5.559], [2.109, 9.531, 5.698], [1.842, 8.138, 6.539], [5.511, 2.351, 8.212], [7.304, 8.456, 13.222], [2.535, 3.349, 7.512], [4.111, 5.93, 6.209], [7.947, 3.8, 10.682], [6.579, 3.515, 7.989], [5.639, 0.198, 14.258], [0.492, 1.146, 10.281], [3.81, 4.958, 11.938], [2.522, 8.508, 16.102], [8.583, 8.594, 10.191], [4.159, 5.885, 7.833], [8.142, 3.76, 7.711], [2.794, 3.078, 9.081], [10.248, 4.47, 12.797], [2.284, 5.067, 11.275], [0.414, 7.286, 12.04], [8.94, 2.442, 7.111], [2.239, 0.499, 6.396], [9.228, 8.556, 7.053], [8.087, 7.658, 6.284], [5.133, 6.892, 8.676], [8.111, 5.044, 6.686], [3.501, 2.99, 6.248], [4.367, 2.756, 9.281], [4.866, 2.257, 6.738], [10.174, 1.899, 11.448], [2.849, 6.98, 5.89], [6.46, 4.504, 10.911], [3.508, 9.333, 8.571], [3.264, 0.193, 7.677], [6.653, 6.576, 8.228], [2.259, 8.384, 8.108], [7.306, 7.674, 10.651], [1.636, 6.574, 11.212], [1.221, 4.203, 12.128], [4.452, 10.021, 11.48], [0.204, 7.961, 6.596], [2.462, 4.501, 9.791], [8.947, 4.322, 11.829], [5.928, 6.399, 12.613], [5.078, 8.612, 11.904], [3.836, 8.916, 15.127], [8.663, 4.085, 9.222], [6.932, 0.848, 10.345], [3.627, 9.803, 10.118], [10.263, 6.131, 13.069], [5.26, 5.461, 11.402], [1.792, 2.004, 9.71], [10.167, 3.66, 14.164], [9.102, 10.183, 6.801], [2.8, 1.732, 5.465], [9.939, 0.973, 9.03], [10.498, 8.132, 23.108], [3.532, 5.954, 18.117], [8.768, 5.139, 19.785], [6.998, 2.884, 23.11], [0.216, 7.706, 18.945], [1.751, 4.178, 23.482], [3.498, 1.409, 21.721], [4.84, 5.52, 15.294], [10.496, 9.384, 21.524], [3.498, 2.883, 23.108], [5.931, 4.12, 16.099], [0.023, 9.53, 19.364], [6.895, 3.546, 14.479], [6.94, 4.367, 19.388], [8.748, 1.739, 23.535], [3.498, 6.66, 21.723], [6.999, 6.659, 21.722], [8.746, 9.428, 23.482], [8.748, 5.547, 22.01], [7.66, 7.634, 18.511], [10.499, 6.662, 21.719], [1.747, 1.737, 23.533], [8.629, 1.211, 18.011], [3.644, 0.76, 17.926], [2.099, 3.843, 15.594], [0.24, 4.0, 19.339], [3.498, 8.133, 23.11], [5.247, 1.737, 23.534], [0.629, 1.983, 16.176], [1.252, 9.354, 15.629], [10.497, 1.41, 21.722], [2.728, 8.64, 17.718], [5.259, 0.163, 19.883], [5.248, 6.987, 23.534], [3.536, 9.717, 19.24], [6.997, 9.383, 21.526], [10.497, 4.134, 21.528], [0.255, 5.174, 17.823], [6.828, 9.174, 19.398], [7.064, 1.607, 14.63], [6.999, 8.132, 23.109], [8.918, 9.257, 14.943], [1.831, 5.31, 19.961], [5.244, 4.178, 23.483], [8.744, 4.179, 23.484], [5.802, 2.011, 16.216], [6.998, 1.41, 21.723], [7.263, 2.808, 18.193], [8.75, 6.987, 23.535], [5.248, 0.297, 22.01], [6.812, 7.656, 15.966], [8.654, 10.321, 19.827], [3.498, 4.133, 21.524], [3.528, 4.201, 19.304], [5.448, 1.642, 18.198], [1.746, 0.298, 22.007], [5.208, 3.013, 19.668], [5.248, 5.548, 22.01], [5.247, 9.427, 23.483], [8.746, 0.298, 22.009], [6.997, 4.132, 21.526], [2.016, 3.008, 18.679], [2.552, 2.227, 16.704], [1.746, 9.428, 23.48], [8.533, 1.342, 15.981], [1.748, 10.408, 19.874], [3.498, 9.382, 21.525], [10.498, 2.883, 23.11], [10.284, 0.211, 15.469], [1.747, 5.548, 22.01], [1.746, 6.987, 23.535], [6.856, 0.096, 17.966], [4.986, 8.173, 19.167], [9.362, 6.542, 18.068], [2.047, 6.966, 15.892], [0.681, 3.298, 15.229], [8.312, 8.01, 15.691], [4.614, 6.692, 18.962], [7.0, 6.918, 17.263], [0.26, 7.373, 14.883], [1.475, 10.056, 12.599], [0.958, 8.282, 13.162], [9.361, 7.062, 16.192], [3.203, 1.027, 15.194], [6.78, 5.364, 17.524], [8.154, 9.637, 13.664], [0.316, 0.67, 13.649], [9.75, 2.332, 19.111], [4.219, 3.511, 17.332], [5.582, 7.187, 14.593], [10.078, 10.335, 17.598], [8.275, 0.658, 13.241], [3.123, 5.363, 16.125], [5.277, 5.573, 19.864], [1.64, 6.596, 18.244], [9.71, 1.195, 12.699]]}, "structure_after_r2SCAN": {"cell_angstrom": [10.5, 10.5, 29.0], "elements": "O O Si O O O O O O O Si O O O Si Si O O Si Si O O Si Si O O Si O Si Si O Si Si Si Si Si O Si Si O Si O Si O O O O O Si O O O O O O Si O O O O O O O Si O O Si O O O O O Hf O O Hf O O O O O Hf Hf Hf O Hf O O O O Hf O O O Hf O O Hf Hf O O O O O O O Hf O O O Hf Hf Hf O O O O O O O O Hf O O O Hf Hf Hf O Hf O Hf O O Hf O O O O Hf Hf Hf O O O Mg O Be Be Be Be Mg Mg O O O O Be O O O Mg O O Mg O Mg Be", "tags": "010111010010110100001001011111000111000000000101000011110111110111111000211212212211112222212211112211211212211121122121221121121222211211221221111111111111111111111111", "positions_angstrom": [[8.918, 8.432, 8.644], [5.665, 0.626, 11.298], [9.775, 1.052, 7.41], [8.0, 10.133, 10.455], [1.004, 10.268, 10.795], [7.59, 2.266, 10.818], [4.837, 8.443, 8.242], [9.836, 8.054, 11.094], [6.283, 1.078, 8.858], [0.777, 1.049, 6.823], [6.536, 7.895, 12.014], [5.702, 6.305, 5.814], [3.549, 10.448, 12.786], [4.906, 6.545, 10.222], [7.134, 6.383, 6.686], [4.189, 10.583, 14.369], [3.78, 4.45, 5.559], [2.109, 9.531, 5.698], [1.842, 8.138, 6.539], [5.511, 2.351, 8.212], [7.321, 8.536, 13.235], [2.535, 3.349, 7.512], [4.111, 5.93, 6.209], [7.97, 3.832, 10.691], [6.579, 3.515, 7.989], [5.744, 0.357, 14.198], [0.5, 1.17, 10.261], [3.842, 4.998, 11.936], [2.661, 8.666, 16.054], [8.617, 8.632, 10.188], [4.159, 5.885, 7.833], [8.142, 3.76, 7.711], [2.794, 3.078, 9.081], [10.285, 4.549, 12.789], [2.324, 5.105, 11.26], [0.48, 7.347, 12.006], [8.94, 2.442, 7.111], [2.239, 0.499, 6.396], [9.228, 8.556, 7.053], [8.087, 7.658, 6.284], [5.133, 6.892, 8.676], [8.111, 5.044, 6.686], [3.501, 2.99, 6.248], [4.367, 2.756, 9.281], [4.866, 2.257, 6.738], [10.196, 1.969, 11.4], [2.849, 6.98, 5.89], [6.484, 4.536, 10.92], [3.508, 9.333, 8.571], [3.264, 0.193, 7.677], [6.653, 6.576, 8.228], [2.259, 8.384, 8.108], [7.356, 7.7, 10.66], [1.688, 6.617, 11.177], [1.25, 4.26, 12.117], [4.489, 10.056, 11.46], [0.204, 7.961, 6.596], [2.477, 4.504, 9.79], [8.966, 4.372, 11.843], [5.978, 6.454, 12.606], [5.122, 8.657, 11.903], [3.974, 9.057, 15.089], [8.663, 4.085, 9.222], [6.957, 0.881, 10.336], [3.633, 9.806, 10.123], [10.316, 6.208, 13.036], [5.297, 5.507, 11.412], [1.806, 1.994, 9.69], [10.246, 3.786, 14.186], [9.102, 10.183, 6.801], [2.8, 1.732, 5.465], [9.939, 0.973, 9.03], [10.703, 8.347, 23.043], [3.74, 6.154, 18.05], [8.966, 5.37, 19.728], [7.203, 3.1, 23.045], [0.417, 7.911, 18.884], [1.956, 4.393, 23.417], [3.703, 1.624, 21.656], [5.051, 5.675, 15.268], [10.701, 9.599, 21.459], [3.703, 3.098, 23.043], [6.153, 4.292, 16.066], [0.219, 9.73, 19.303], [7.121, 3.708, 14.46], [7.146, 4.567, 19.315], [8.953, 1.954, 23.47], [3.703, 6.875, 21.658], [7.204, 6.874, 21.657], [8.951, 9.643, 23.417], [8.953, 5.762, 21.945], [7.871, 7.862, 18.478], [10.704, 6.877, 21.654], [1.952, 1.952, 23.468], [8.815, 1.423, 17.94], [3.821, 0.966, 17.881], [2.242, 4.01, 15.544], [0.442, 4.221, 19.279], [3.703, 8.348, 23.044], [5.453, 1.952, 23.469], [0.792, 2.12, 16.126], [1.38, 9.482, 15.562], [10.702, 1.626, 21.657], [2.888, 8.842, 17.661], [5.446, 0.37, 19.822], [5.454, 7.202, 23.469], [3.724, 9.917, 19.171], [7.202, 9.598, 21.461], [10.702, 4.349, 21.463], [0.452, 5.376, 17.758], [7.023, 9.396, 19.344], [7.19, 1.758, 14.576], [7.204, 8.347, 23.044], [9.038, 9.388, 14.88], [2.042, 5.529, 19.895], [5.449, 4.393, 23.418], [8.95, 4.394, 23.419], [5.936, 2.176, 16.136], [7.203, 1.625, 21.658], [7.42, 3.041, 18.056], [8.955, 7.202, 23.47], [5.453, 0.512, 21.944], [6.951, 7.871, 15.968], [8.853, 10.544, 19.767], [3.703, 4.348, 21.459], [3.733, 4.408, 19.234], [5.628, 1.844, 18.138], [1.952, 0.512, 21.942], [5.412, 3.222, 19.612], [5.453, 5.762, 21.945], [5.452, 9.642, 23.418], [8.952, 0.513, 21.944], [7.203, 4.347, 21.461], [2.199, 3.215, 18.628], [2.707, 2.4, 16.653], [1.951, 9.643, 23.415], [8.68, 1.495, 15.911], [1.942, 10.605, 19.813], [3.703, 9.597, 21.46], [10.703, 3.098, 23.045], [10.41, 0.348, 15.404], [1.952, 5.763, 21.945], [1.952, 7.202, 23.47], [7.048, 0.322, 17.922], [5.183, 8.38, 19.092], [9.552, 6.737, 18.032], [2.205, 7.113, 15.88], [0.823, 3.439, 15.197], [8.447, 8.162, 15.65], [4.831, 6.894, 18.882], [7.19, 7.133, 17.248], [0.397, 7.466, 14.85], [1.554, 10.119, 12.573], [1.058, 8.336, 13.122], [9.488, 7.208, 16.152], [3.326, 1.161, 15.162], [6.966, 5.587, 17.494], [8.209, 9.728, 13.632], [0.429, 0.795, 13.589], [9.874, 2.601, 19.048], [4.402, 3.691, 17.278], [5.739, 7.381, 14.591], [10.262, 10.542, 17.546], [8.36, 0.734, 13.192], [3.314, 5.512, 16.054], [5.485, 5.787, 19.802], [1.838, 6.797, 18.162], [9.784, 1.264, 12.654]]}, "run_times": ["melt and quench of 2 cells with the learned potential PET-MAD, 64 runs (168 atoms): 2,767 to 6,503 s each on 4 vCPUs (AMD EPYC, Intel Xeon).", "r²SCAN relaxation, 128 runs (168 atoms): 121 to 727 s each on 16 vCPUs (AMD EPYC, Intel Xeon).", "HSE06 single point, 4 runs (168 atoms): 395 to 955 s each on 16 vCPUs (AMD EPYC, Intel Xeon)."]}